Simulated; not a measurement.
{"conductor": "Ta (bcc)", "boundary": "Σ29 (730)[001] symmetric tilt boundary", "disorientation_deg": 43.6, "series": ["The resistance of grain boundaries in Ta (bcc): symmetric tilt about [001]", "The resistance of the Σ29 (730)[001] symmetric tilt boundary in cubic conductors"], "method": "Landauer transmission at zero bias between two semi-infinite perfect crystals, from plane-wave PAW DFT in our DFT code, in r²SCAN, PBEsol, LAK (the meta-GGA of Lebeda, Aschebrock and Kümmel) and PBEsol+SOC (with spin–orbit coupling), all on one structure. The junction's potential comes from a slab of 112 atoms, with about 15 Å or more of each crystal, k-points that span 38 Å or more, a Gaussian smearing of 0.1 eV and no search for lower electronic states. Each crystal's potential comes from a bulk run of its own. The plane waves fade out smoothly around 330 eV in r²SCAN, 300 eV in PBEsol, 570 eV in LAK and 300 eV in PBEsol+SOC. The conductance per area, G, is averaged over the electrons' energies at 300 K, with the atoms at rest, and is summed over 334 inequivalent k-points in r²SCAN, which the program refined. With G₁ and G₂ the perfect crystals' ballistic conductances, the specific resistance is 1/G − (1/G₁ + 1/G₂)/2, a formula that takes the arriving electrons' directions to be randomised. 1 fΩ m² is 10⁻¹⁵ Ω m². In r²SCAN, PBEsol, LAK and PBEsol+SOC we left out the program's second self-consistent run, at 300 K and on refined k-points.", "structure_found_by": "The clean boundary is flat, ordered and at 0 K. 4,967 trials on interatomic potentials, ranked by the learned potential PET-MAD, proposed its forms. r²SCAN relaxed the best in a periodic bicrystal, whose boundaries are about 12 Å apart, and this is the lowest that ended soundly, or the simplest that ties with it. It was then set between two perfect crystals at r²SCAN's lattice, which were held at the offset of that bicrystal's grains, and r²SCAN relaxed the 18 Å between them again, in a slab with about 7 Å or more of each.", "tests": "On 15 ordered grain boundaries in 11 conductors, 25 Å of each crystal in the slab changed the resistance by at most 0.5%. Relaxing a region about 10 Å thicker around each of those boundaries changed its resistance by at most 2%. As a second code, SIESTA with TBtrans repeated 200 of our smaller ordered boundaries in PBEsol, on the same structures and by the same formula. Of those, 95 had a guest, and 183 were drawn at random. It gave no result on 2 more. Our DFT code's whole resistance differed from SIESTA's by a median 1.3%, and by at most 20%.", "lab_check": "This method missed its lab check. As a share of what measured polycrystals show for each boundary crossed, which is itself uncertain by up to twofold, the median resistance of clean coincidence boundaries was about 90% in Al, 20% in Cu and 20% in Ni. Against less certain measurements it was about 50% in Au and 80% in Mo. Aluminium's coherent twin resisted 9 times as much as in its one measurement, in each of two programs. Earlier studies by this method missed too, as real boundaries in bulk metals resisted more than the calculated ones.", "results": {"r²SCAN": {"specific_resistance_fOhm_m2": 0.791, "conductance_per_fOhm_m2": 0.7346, "perfect_crystal's_ballistic_conductance_per_fOhm_m2": 1.75, "percent_of_channels_reflected": 58.1, "program's_estimate_of_the_k_sum's_error_in_the_conductance_percent": 0.8}, "PBEsol": {"specific_resistance_fOhm_m2": 0.732, "conductance_per_fOhm_m2": 0.7769, "perfect_crystal's_ballistic_conductance_per_fOhm_m2": 1.8, "percent_of_channels_reflected": 56.9, "program's_estimate_of_the_k_sum's_error_in_the_conductance_percent": 0.9}, "LAK": {"specific_resistance_fOhm_m2": 0.879, "conductance_per_fOhm_m2": 0.6767, "perfect_crystal's_ballistic_conductance_per_fOhm_m2": 1.67, "percent_of_channels_reflected": 59.5, "program's_estimate_of_the_k_sum's_error_in_the_conductance_percent": 0.9}, "PBEsol+SOC": {"specific_resistance_fOhm_m2": 0.746, "conductance_per_fOhm_m2": 0.7671, "perfect_crystal's_ballistic_conductance_per_fOhm_m2": 1.79, "percent_of_channels_reflected": 57.2, "program's_estimate_of_the_k_sum's_error_in_the_conductance_percent": 0.9}}, "range_across_methods_as_percent_of_their_mean": 18.7, "resistivity_that_one_such_boundary_across_a_line_every_10_nm_would_add_uOhm_cm": {"r²SCAN": 7.91, "PBEsol": 7.32, "LAK": 8.79, "PBEsol+SOC": 7.46}, "copper_calculated_likewise": {"boundary": "Σ5 (210)[001] symmetric tilt boundary", "specific_resistance_fOhm_m2": {"r²SCAN": 0.142, "PBEsol": 0.14, "LAK": 0.146}, "this_boundary's_over_that": {"r²SCAN": 5.6, "PBEsol": 5.2, "LAK": 6.0}}, "the_boundary": {"about": "In r²SCAN, for the clean boundary in the periodic bicrystal. A bond joins atoms within 3.99 Å. An atom is disturbed if its neighbours lie, as a root mean square, over a tenth of the shortest bond from their places in either grain.", "lattice_constants_A": [3.305, 3.305, 3.305], "energy_J_m2": 1.633, "excess_volume_A3_per_A2": 0.24, "repeat's_area_A2": 41.6, "the_boundary's_plane_is": "no mirror or glide plane", "disturbed_atoms_per_nm2": 28.9, "net_bonds_missing_per_nm2": 12.0, "shortest_distances_A": {"bicrystal": {"Ta–Ta": 2.59}, "bulk": {"Ta–Ta": 2.86}}}, "its_electrons": {"method": "r²SCAN", "percent_reflected_at_0.15_eV_below_the_Fermi_level_at_it_and_0.15_eV_above": [59, 58, 58], "least_and_most_Bader_charge_e": {"between_the_crystals": {"Ta": [-0.32, 0.18]}, "in_the_lower_crystal": {"Ta": 0.0}}}, "structure": {"repeat_in_the_plane_A": [[3.3048, 0.0, 0.0], [1.6524, 12.5844, 0.0]], "lower_crystal": {"fills_the_heights_below_A": 3.093, "vectors_A": [[3.3048, 0.0, 0.0], [-1.6524, 12.5844, 0.0], [1.6524, -5.2073, 0.4339]], "atoms_A": [["Ta", 3.305, 7.08, 6.348]]}, "atoms_between_A": [["Ta", 3.305, 5.787, 3.32], ["Ta", 1.652, 0.581, 3.73], ["Ta", 1.652, 7.937, 4.197], ["Ta", 3.305, 2.765, 4.603], ["Ta", 3.305, 10.092, 5.039], ["Ta", 1.652, 4.928, 5.515], ["Ta", 1.652, 12.285, 5.863], ["Ta", 3.305, 7.061, 6.421], ["Ta", 1.652, 1.917, 6.747], ["Ta", 1.652, 9.212, 7.216], ["Ta", 3.305, 4.107, 7.701], ["Ta", 3.305, 11.436, 7.993], ["Ta", 1.652, 6.216, 8.665], ["Ta", 3.305, 1.062, 8.859], ["Ta", 3.305, 8.34, 9.478], ["Ta", 1.652, 3.193, 9.813], ["Ta", 1.652, 10.558, 10.079], ["Ta", 3.305, 5.357, 10.89], ["Ta", 1.652, 0.181, 10.905], ["Ta", 1.652, 7.678, 11.846], ["Ta", 3.305, 2.63, 12.037], ["Ta", 3.305, 10.026, 12.175], ["Ta", 1.652, 0.808, 13.427], ["Ta", 3.305, 6.039, 13.542], ["Ta", 1.652, 11.169, 14.077], ["Ta", 1.652, 3.814, 14.25], ["Ta", 3.305, 8.873, 14.721], ["Ta", 3.305, 1.698, 15.38], ["Ta", 1.652, 6.783, 15.656], ["Ta", 3.305, 11.981, 16.22], ["Ta", 3.305, 4.658, 16.497], ["Ta", 1.652, 9.797, 16.987], ["Ta", 1.652, 2.515, 17.475], ["Ta", 3.305, 7.669, 17.827], ["Ta", 3.305, 0.293, 18.343], ["Ta", 1.652, 5.514, 18.719], ["Ta", 3.305, 10.687, 19.164], ["Ta", 3.305, 3.348, 19.605], ["Ta", 1.652, 8.519, 20.024], ["Ta", 1.652, 1.16, 20.488], ["Ta", 3.305, 6.369, 20.904], ["Ta", 1.652, 11.572, 21.343]], "upper_crystal": {"fills_the_heights_above_A": 21.555, "vectors_A": [[-3.3048, 0.0, 0.0], [1.6524, -12.5844, 0.0], [-1.6524, 5.2073, 0.4339]], "atoms_A": [["Ta", 1.652, 5.505, 18.734]]}}, "run_times": ["r²SCAN relaxation between two leads, in our DFT code (74 atoms): 286 s on 32 vCPUs (AMD EPYC 9755).", "r²SCAN transmission in our DFT code (112 atoms): 3,313 s on 32 vCPUs (Intel Xeon).", "PBEsol transmission in our DFT code (112 atoms): 1,383 s on 32 vCPUs (Intel Xeon).", "LAK transmission in our DFT code (112 atoms): 1,447 s on 32 vCPUs (AMD EPYC).", "PBEsol+SOC transmission in our DFT code (112 atoms): 538 s on one H100."]}